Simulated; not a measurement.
{"formula": "La4ScMg5", "space_group": "P4/mmm", "property": "magnetic moments under pressure", "method": {"name": "r²SCAN, from cells of slightly less and more volume with the shape and atoms relaxed, at 0 K", "program": "dft", "known_error": "In our tests of r²SCAN on three strongly magnetic metals, the net moment's fall with pressure was within 12% of the measured one in two of them, but three times too small in YFe₂, and in 29 crystals whose d ln m/d ln V was 1 or more, another meta-GGA found no magnetic order in half, and typically differed by a factor of two in the rest."}, "caution": "The crystal's structure or ground state is in some doubt; see the notes after the results.", "structure": {"cell": {"a": 3.878, "c": 19.805}, "sites": [["La", "2g", 0, 0, 0.1884], ["La", "2g", 0, 0, 0.395], ["Sc", "1a", 0, 0, 0], ["Mg", "1d", 0.5, 0.5, 0.5], ["Mg", "2h", 0.5, 0.5, 0.0817], ["Mg", "2h", 0.5, 0.5, 0.292]], "relaxed_in": "r²SCAN", "starting_structure": "a calculated one from the Alexandria database"}, "values": {"log_moment_slope_with_log_volume": 2.37, "hydrostatic_bulk_modulus_GPa": 36.3}, "ground_state": {"method": "r²SCAN", "program": "dft", "energy_above_hull_meV_per_atom": 28, "magnetic_order": "antiferromagnetic", "kind_of_order_is_decided_in_this_method": false}, "notes_on_the_results": {"notes": ["With 2% less and more volume (steps of 0.02 in ln V), and the shape and atoms relaxed, in the same magnetic order, the pressure changes by +0.75 and −0.70 GPa, which is a bulk modulus of 36.3 GPa. Each 1% of volume changes a by 0.31% and c by 0.37%.", "The integral of the spin density's size, which is 0.17 μB per atom, changes by −4.92% when squeezed and by +4.56% when stretched, so d ln m/d ln V is 2.37.", "The remaining notes are on the crystal's structure and ground state.", "The magnetic order is undecided, since the lowest states are too close to rank with confidence. Only some starts reach its moments, and DFT often gives such a metal moments that the real one lacks, so this one's may not be real."]}, "run_times": {"this_property": ["r²SCAN relaxation in a fixed cell, 5 runs (20 atoms, 162 k-points, spin-polarised): from 62 s (1 step) to 5.6 min (3 steps) on 16 vCPUs, summing to 12 min."]}}